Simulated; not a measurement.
{"material": "amorphous SiO₂/largely crystalline HfO₂ with an oxide layer of 50% Ag and 50% Sn", "family": "dipole layers between amorphous silica and largely crystalline hafnia", "design": {"dopant": "Ag", "codopant": "Sn", "share": 50}, "added_cations_1e14_per_cm2": {"Ag": 3.63, "Sn": 3.63}, "method": "Learned potentials made this structure. NEP89 quenched the two films, and PET-MAD relaxed them, and then, with every mass set to 25 u, melted the middle of the stack at 5000 K, held it at 3200 K for 4.5 ps, cooled it to 1400 K in 9 ps and then to 100 K, and relaxed it. r²SCAN at 500 eV (PAW, Γ point, dipole correction) then relaxed it for up to 12 steps, towards 0.12 eV/Å. Atoms tagged 0 stayed where the potentials put them, and those tagged 2 moved as one body. The undoped stacks' and crystalline oxides' values were calculated beforehand in the DFT code, with the same PAW files. A threshold shift is the vacuum step of a blank, which is the same stack with a layer of HfO₂, less this stack's.", "check_against_measurements": "This method missed its check: for six elements, differences between mean shifts were 0.32 V off, where 0.25 was allowed and predicting no change gives 0.44. That supports a large change's direction, and not its size. The other quantities are unchecked. No measured shift was compared for Ag. No measured shift was compared for Sn.", "limits": "There is no silicon channel, gate metal or fixed charge, and the layer was put at the interface by hand. The potentials have no explicit long-range electrostatics. PET-MAD's energies favour large dipoles more than r²SCAN's do, so it probably exaggerates differences between layers. The slab's free faces can set its gap. The melt's height is fixed by an assumed volume for each oxide, which the added thickness mostly repeats.", "note": "This is one small glass. Its step scatters from glass to glass by 0.6 to 1.2 V, depending on the layer, so only the mean of many is a prediction. A state's shares are as the DFT code divides it among the atoms, and another division would give other shares.", "zero_of_the_shifts": "The blank only adds HfO₂ to HfO₂, which should shift nothing, yet its vacuum step lies 0.26 ± 0.05 V from that of the stack with no layer, for an unknown cause. So the zero of these shifts is unsure by about that much, and those from the blank were mostly more negative than the measured ones.", "threshold_shift_of_all_cells_V": {"mean": -0.548, "standard_error": 0.089, "cells": 108, "mean_from_the_stack_with_no_layer": -0.274}, "r2SCAN": {"vacuum_step_hafnia_less_silica_eV": -0.361, "slab_gap_eV": 2.401, "highest_filled_state_shares": {"O": 0.43, "Si": 0.0, "Hf": 0.01, "Ag": 0.55, "Sn": 0.01}, "lowest_empty_state_shares": {"O": 0.53, "Si": 0.01, "Hf": 0.08, "Ag": 0.18, "Sn": 0.19}, "threshold_shift_V": -0.646, "largest_force_left_eV_per_angstrom": 0.112, "dopants": {"Ag": {"effective_coordination_number": 2.74, "oxygen_bond_angstrom": 2.284, "share_of_its_oxygens_on_Si": 0.44, "share_of_its_oxygens_on_Hf": 0.56}, "Sn": {"effective_coordination_number": 4.99, "oxygen_bond_angstrom": 2.03, "share_of_its_oxygens_on_Si": 0.2, "share_of_its_oxygens_on_Hf": 0.75}}, "Si_O_Si_bridges": 44, "oxygens_on_one_Si": 8, "O_O_bonds": 0}, "structure_from_the_learned_potentials": {"cell_angstrom": [10.5, 10.5, 29.0], "elements": "O Si O Si O O O O O O Si O Si O O O O Si O Si O O O Si O O Si O O O O Si Si Si O O Si O Si O O O O O O O Si Si Si O Si O Si Si O Si O O O O Si O Si Si O O O O O O Si O O Hf O O Hf Hf Hf Hf O Hf O O Hf O Hf Hf Hf Hf O Hf O O O Hf O O Hf Hf O O O O O O O O O O O Hf Hf O O O O O Hf O Hf Hf O Hf Hf O O O Hf O O O O O O O Hf O O O O O O O O Ag Sn Sn O O Ag Sn O Ag Ag O Sn O O O O O", "tags": "011100111010010010100100011001100000111000110001110100000111101111111011211212222112122221111221122112222122121211212221211211122221121111121211111111111111111111", "positions_angstrom": [[3.092, 1.121, 7.671], [0.565, 9.197, 14.546], [5.31, 5.853, 9.922], [6.285, 10.424, 10.448], [2.183, 6.984, 5.879], [3.866, 6.94, 7.92], [1.512, 2.243, 9.646], [10.341, 7.59, 10.533], [2.871, 1.272, 11.651], [9.058, 6.115, 8.589], [3.215, 10.303, 10.91], [5.565, 9.463, 7.512], [1.804, 0.98, 8.636], [0.382, 5.09, 10.11], [3.583, 2.873, 5.857], [0.832, 9.074, 6.518], [8.313, 1.663, 13.056], [8.568, 6.41, 7.078], [2.139, 10.242, 9.662], [7.041, 9.083, 8.074], [3.903, 4.361, 8.154], [0.395, 8.657, 13.02], [1.005, 6.893, 8.191], [4.42, 4.039, 6.639], [9.868, 6.897, 6.189], [6.643, 10.402, 12.027], [7.503, 0.275, 13.357], [9.535, 0.22, 5.51], [8.294, 2.97, 8.139], [0.373, 1.979, 12.17], [4.694, 10.412, 10.265], [8.001, 0.454, 6.043], [0.483, 0.132, 6.245], [3.167, 1.306, 6.066], [6.786, 10.088, 5.305], [8.024, 4.979, 6.456], [1.672, 5.237, 11.078], [8.985, 2.398, 10.577], [8.337, 5.346, 12.908], [7.524, 7.674, 7.32], [7.779, 2.079, 5.864], [0.487, 0.898, 7.691], [6.958, 9.128, 9.689], [9.232, 6.661, 12.742], [7.997, 10.326, 7.572], [5.934, 3.531, 6.846], [3.774, 6.914, 6.276], [7.73, 2.576, 9.598], [1.675, 2.273, 11.256], [3.151, 9.221, 12.058], [7.532, 3.424, 6.788], [4.85, 3.89, 11.708], [3.947, 5.738, 9.027], [5.308, 9.598, 5.915], [4.627, 8.132, 5.564], [0.841, 7.464, 6.667], [4.285, 0.281, 5.498], [6.607, 0.322, 14.744], [6.835, 3.815, 10.039], [9.966, 8.494, 15.636], [9.338, 2.496, 12.138], [4.343, 5.45, 5.812], [10.433, 6.464, 9.342], [5.962, 4.778, 10.963], [6.837, 1.242, 9.701], [1.313, 6.284, 12.266], [2.138, 3.802, 11.698], [2.82, 5.867, 10.164], [9.246, 4.039, 12.639], [1.712, 0.873, 5.433], [0.059, 7.358, 12.146], [7.013, 5.496, 11.994], [3.686, 3.044, 21.689], [5.939, 6.205, 15.196], [10.412, 5.564, 16.027], [8.887, 8.29, 23.643], [2.99, 8.703, 16.738], [10.184, 3.039, 23.271], [2.272, 8.292, 22.17], [4.936, 3.04, 23.273], [6.407, 10.04, 21.881], [5.682, 7.972, 17.79], [1.606, 10.168, 17.498], [8.936, 6.539, 21.685], [8.381, 10.109, 19.111], [8.886, 1.292, 23.643], [10.184, 6.539, 23.271], [10.185, 10.039, 23.272], [7.521, 1.29, 22.168], [0.273, 1.144, 16.602], [10.05, 3.027, 16.015], [2.513, 3.149, 18.977], [6.328, 6.322, 18.79], [8.936, 10.038, 21.686], [3.638, 8.293, 23.646], [1.406, 4.166, 16.166], [7.676, 1.315, 19.983], [3.637, 4.796, 23.647], [2.271, 4.793, 22.171], [2.219, 6.518, 19.178], [2.301, 4.218, 14.481], [0.828, 4.79, 23.693], [3.637, 1.293, 23.646], [8.887, 4.791, 23.644], [1.159, 6.542, 21.882], [0.461, 0.296, 14.852], [8.937, 3.04, 21.685], [6.08, 8.289, 23.691], [8.942, 0.379, 16.953], [6.409, 3.039, 21.882], [7.82, 5.269, 14.469], [4.935, 10.039, 23.272], [8.637, 4.528, 16.285], [7.671, 8.322, 20.021], [6.08, 1.289, 23.694], [7.084, 9.464, 17.722], [1.158, 3.04, 21.884], [1.158, 10.042, 21.883], [7.522, 4.79, 22.168], [9.936, 8.842, 18.634], [2.271, 1.291, 22.172], [8.522, 6.536, 19.583], [0.38, 3.4, 18.996], [7.521, 8.29, 22.168], [1.107, 10.093, 19.439], [0.021, 6.355, 19.122], [4.521, 9.823, 17.444], [3.686, 10.041, 21.688], [4.935, 6.539, 23.271], [6.407, 6.539, 21.881], [3.687, 6.543, 21.687], [1.933, 2.366, 17.047], [4.533, 7.326, 16.169], [0.829, 8.29, 23.695], [6.961, 7.809, 15.82], [2.248, 1.247, 19.923], [9.139, 2.824, 19.579], [7.82, 4.644, 20.025], [10.068, 0.921, 19.165], [0.829, 1.289, 23.695], [1.892, 8.368, 20.071], [6.08, 4.789, 23.693], [1.686, 7.351, 17.332], [3.869, 7.595, 18.597], [2.097, 8.805, 14.963], [4.032, 0.07, 13.729], [10.248, 7.271, 17.224], [3.919, 3.797, 13.452], [2.441, 4.898, 17.676], [4.675, 5.66, 13.803], [4.382, 10.305, 19.596], [6.204, 4.334, 18.484], [8.532, 9.612, 13.811], [3.786, 7.406, 12.891], [4.608, 1.181, 16.227], [2.44, 4.785, 20.132], [7.931, 9.583, 15.764], [4.57, 2.214, 14.308], [8.517, 6.241, 17.498], [4.613, 3.237, 18.665], [6.368, 4.755, 16.464], [7.998, 3.386, 17.895]]}, "structure_after_r2SCAN": {"cell_angstrom": [10.5, 10.5, 29.0], "elements": "O Si O Si O O O O O O Si O Si O O O O Si O Si O O O Si O O Si O O O O Si Si Si O O Si O Si O O O O O O O Si Si Si O Si O Si Si O Si O O O O Si O Si Si O O O O O O Si O O Hf O O Hf Hf Hf Hf O Hf O O Hf O Hf Hf Hf Hf O Hf O O O Hf O O Hf Hf O O O O O O O O O O O Hf Hf O O O O O Hf O Hf Hf O Hf Hf O O O Hf O O O O O O O Hf O O O O O O O O Ag Sn Sn O O Ag Sn O Ag Ag O Sn O O O O O", "tags": "011100111010010010100100011001100000111000110001110100000111101111111011211212222112122221111221122112222122121211212221211211122221121111121211111111111111111111", "positions_angstrom": [[3.092, 1.121, 7.671], [0.623, 9.109, 14.485], [5.347, 5.822, 9.858], [6.237, 10.476, 10.387], [2.183, 6.984, 5.879], [3.866, 6.94, 7.92], [1.519, 2.25, 9.626], [10.343, 7.568, 10.508], [2.856, 1.253, 11.646], [9.058, 6.115, 8.589], [3.183, 10.284, 10.911], [5.565, 9.463, 7.512], [1.804, 0.98, 8.636], [0.417, 5.066, 10.066], [3.583, 2.873, 5.857], [0.832, 9.074, 6.518], [8.324, 1.702, 13.097], [8.568, 6.41, 7.078], [2.106, 10.235, 9.659], [7.041, 9.083, 8.074], [3.903, 4.361, 8.154], [0.403, 8.647, 12.941], [1.005, 6.893, 8.191], [4.42, 4.039, 6.639], [9.868, 6.897, 6.189], [6.648, 10.537, 11.945], [7.501, 0.297, 13.303], [9.535, 0.22, 5.51], [8.294, 2.97, 8.139], [0.364, 1.997, 12.134], [4.65, 10.368, 10.245], [8.001, 0.454, 6.043], [0.483, 0.132, 6.245], [3.167, 1.306, 6.066], [6.786, 10.088, 5.305], [8.024, 4.979, 6.456], [1.686, 5.221, 11.058], [8.926, 2.104, 10.533], [8.332, 5.318, 12.808], [7.524, 7.674, 7.32], [7.779, 2.079, 5.864], [0.487, 0.898, 7.691], [6.96, 9.171, 9.683], [9.237, 6.631, 12.712], [7.997, 10.326, 7.572], [5.934, 3.531, 6.846], [3.774, 6.914, 6.276], [7.71, 2.532, 9.578], [1.676, 2.267, 11.237], [3.127, 9.191, 12.045], [7.532, 3.424, 6.788], [4.886, 3.852, 11.619], [3.947, 5.738, 9.027], [5.308, 9.598, 5.915], [4.627, 8.132, 5.564], [0.841, 7.464, 6.667], [4.285, 0.281, 5.498], [6.591, 0.244, 14.673], [7.009, 3.852, 10.122], [10.0, 8.368, 15.505], [9.31, 2.44, 12.06], [4.343, 5.45, 5.812], [10.439, 6.442, 9.33], [5.996, 4.781, 10.933], [6.66, 1.309, 9.566], [1.304, 6.25, 12.247], [2.172, 3.787, 11.645], [2.844, 5.882, 10.176], [9.186, 4.031, 12.349], [1.712, 0.873, 5.433], [0.059, 7.331, 12.116], [6.958, 5.581, 11.99], [3.694, 2.864, 21.534], [5.964, 6.073, 15.06], [10.438, 5.397, 15.918], [8.895, 8.111, 23.489], [3.019, 8.557, 16.647], [10.192, 2.86, 23.117], [2.28, 8.112, 22.016], [4.944, 2.86, 23.119], [6.415, 9.86, 21.727], [5.7, 7.803, 17.694], [1.634, 9.993, 17.408], [8.944, 6.359, 21.531], [8.383, 9.937, 18.936], [8.894, 1.113, 23.489], [10.192, 6.359, 23.117], [10.193, 9.859, 23.118], [7.529, 1.11, 22.013], [0.292, 1.007, 16.586], [10.082, 2.868, 15.923], [2.544, 2.969, 18.846], [6.328, 6.13, 18.651], [8.944, 9.859, 21.532], [3.646, 8.113, 23.492], [1.435, 3.991, 16.048], [7.7, 1.139, 19.827], [3.645, 4.617, 23.493], [2.279, 4.613, 22.017], [2.218, 6.337, 19.034], [2.294, 4.036, 14.345], [0.836, 4.61, 23.539], [3.645, 1.113, 23.492], [8.895, 4.612, 23.49], [1.167, 6.362, 21.728], [0.521, 0.192, 14.822], [8.945, 2.86, 21.531], [6.088, 8.109, 23.537], [8.939, 0.214, 16.825], [6.417, 2.86, 21.728], [7.863, 5.107, 14.36], [4.943, 9.859, 23.118], [8.666, 4.363, 16.149], [7.662, 8.145, 19.849], [6.088, 1.11, 23.54], [7.101, 9.281, 17.557], [1.166, 2.86, 21.73], [1.166, 9.862, 21.729], [7.53, 4.61, 22.014], [9.948, 8.665, 18.506], [2.279, 1.111, 22.018], [8.539, 6.367, 19.437], [0.393, 3.185, 18.83], [7.529, 8.111, 22.014], [1.107, 9.915, 19.339], [0.036, 6.173, 18.975], [4.55, 9.682, 17.325], [3.694, 9.861, 21.534], [4.943, 6.359, 23.117], [6.415, 6.36, 21.727], [3.695, 6.363, 21.533], [1.998, 2.198, 16.922], [4.586, 7.178, 16.062], [0.837, 8.11, 23.541], [7.012, 7.674, 15.604], [2.255, 1.067, 19.786], [9.141, 2.655, 19.429], [7.842, 4.47, 19.868], [10.085, 0.748, 18.985], [0.837, 1.109, 23.541], [1.902, 8.188, 19.926], [6.088, 4.609, 23.539], [1.703, 7.189, 17.19], [3.876, 7.45, 18.463], [2.15, 8.669, 14.854], [4.17, -0.057, 13.73], [10.262, 7.116, 17.082], [3.949, 3.691, 13.359], [2.464, 4.735, 17.546], [4.621, 5.57, 13.727], [4.401, 10.105, 19.464], [6.22, 4.152, 18.318], [8.529, 9.607, 13.677], [3.75, 7.377, 12.903], [4.584, 1.149, 16.195], [2.44, 4.603, 19.982], [7.933, 9.447, 15.615], [4.677, 2.144, 14.208], [8.518, 6.089, 17.347], [4.644, 3.035, 18.494], [6.363, 4.604, 16.318], [8.001, 3.214, 17.741]]}, "run_times": ["melt and quench of 2 cells with the learned potential PET-MAD, 64 runs (162 atoms): 2,588 to 4,811 s each on 4 vCPUs (AMD EPYC, Intel Xeon).", "r²SCAN relaxation, 127 runs (162 atoms): 123 to 1,212 s each on 16 vCPUs (AMD EPYC, Intel Xeon).", "HSE06 single point, 3 runs (162 atoms): 427 to 565 s each on 16 vCPUs (AMD EPYC)."]}